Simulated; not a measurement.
{"title": "Selective deposition: Mo(MeCp)(CO)₂(NO) [dicarbonyl(methylcyclopentadienyl)(nitrosyl)molybdenum] on a layer of the inhibitor Hacac [acetylacetone (enol)] on amorphous Al₂O₃ with 7.2 OH per nm²", "layer": {"each_molecule_binds_by": "Hacac + OH* → C₅H₇O₂* + H₂O", "molecules_in_the_full_cell": 4, "molecules_per_nm2": 3.6, "note": "The layer is taken as given here, whether or not it would form and last at a process's temperature."}, "notation": "A star marks what is bound to the surface, and an inhibitor's group is written as its formula in square brackets.", "series": [{"series": "Selective deposition: Mo(MeCp)(CO)₂(NO) [dicarbonyl(methylcyclopentadienyl)(nitrosyl)molybdenum] on a layer of Hacac [acetylacetone (enol)] on each surface", "what_changes": "the surface"}, {"series": "Selective deposition: each precursor on a layer of Hacac [acetylacetone (enol)] on amorphous Al₂O₃ with 7.2 OH per nm²", "what_changes": "the precursor"}, {"series": "Selective deposition: Mo(MeCp)(CO)₂(NO) [dicarbonyl(methylcyclopentadienyl)(nitrosyl)molybdenum] on a layer of each inhibitor on amorphous Al₂O₃ with 7.2 OH per nm²", "what_changes": "the inhibitor"}], "method": {"slab": "The slab was cut from a glass that the learned potential PET-MAD-S 1.6 quenched from the melt, and that r²SCAN+rVV10 relaxed to zero stress. Its lower part is held, and carries three split water molecules. That potential placed the water, and annealed the slab, and r²SCAN+rVV10 then chose among several forms. Learned potentials proposed the layer's packing. For this record DFT relaxed all but the 52 held atoms of the slab's 159 (Al₃₆C₂₀H₃₈O₆₅), in a periodic cell of 10.36 by 10.70 Å at 90° (1.11 nm²) that is 32.5 Å high. Those atoms and that height are the full layer's.", "dft": "Plane-wave PAW DFT in our DFT code, with a cutoff of 540 eV (around which the plane waves fade out), the Γ point alone, Gaussian smearing of 0.01 eV and a dipole correction. Each gas is one molecule in a box, at the same cutoff. Structures were converged on r²SCAN+rVV10's own forces, to 0.05 eV/Å, or at worst 0.1, unless a doubt says otherwise, by our optimiser, in which a learned potential only chooses the next point. Each energy is then a single point with a search for lower electronic states, magnetic ones included. The values in HSE06-D3(BJ), optB88-vdW, rev-vdW-DF2 and ωB97M-V are such single points on r²SCAN+rVV10's structures, and not those methods' own minima or saddles. VASP 6.6.1 repeated r²SCAN+rVV10's single points, with its own PAW datasets and a cutoff of 600 eV.", "search": "The structures were proposed by the potential PET-MAD (PET-MAD-S 1.6, learned from r²SCAN without spin), with D3(BJ) added. For binding, the whole precursor was dropped on the layer from up to 32 starts, and the lowest were briefly annealed with the layer. A reaction's own start counts as bound too, unless the potential's way in to it has a hump that would hinder it. A lower start behind such a hump is noted, or listed as a reaction if it binds by over 1.8 eV. Each search's energies count from the lowest, in DFT, of a few forms of the layer alone, among them any lower one that it had itself made. These reactions were searched, unless a note says otherwise: the sort that is fastest on the clean face and up to two others, at the roomiest places that the layer leaves, and the likeliest of a few sorts of attack on the inhibitor. For each, the precursor was lowered into the layer from up to 32 starts, held with its bonds half made, and annealed. The lowest structures were climbed to saddles, or scanned along those bonds. Where the top was low, the precursor was also drawn back out by stages, to look for a higher point on its way in. DFT then converged the best path's top and its products, but didn't follow the path between them. A saddle has a negative curvature in DFT along the reacting bonds, and may have soft unstable motions besides. Where none was reached, the top is a structure that springs held, without the springs' energy, which can lie above or below the true saddle. Where the way in has a top too, the values are for the one whose free energy at 500 K is estimated to be higher, and each rate takes whichever is higher by its own method and temperature. One search or more was repeated with springs that keep the face's reacting atoms or the attacked inhibitor in place, as its first path had strayed. That can also bar a real path, such as one that pulls an atom out of the face. A second learned potential also annealed some of the best structures, and its structure is used where DFT found that clearly lower. A lower pose or path, or another reaction altogether, may exist.", "states": "All of these are r²SCAN+rVV10's, unless a key names another method. An atom's number is its place in the cell, and a bonded neighbour is any atom within about 1.3 times the sum of the covalent radii, which at a saddle can be a mere contact. Energies count from the surface before the step, with any arriving gas far away. A slab's gap and edges are those of the whole thin slab at its k-points, surface states and underside included, so they aren't the material's own. The dipole is the whole cell's, and is positive where its positive end is on top. The room above a site is the mean distance to the inhibitors' nearest heavy atom from points 1.5, 3 and 4.5 Å above it, each counted up to 6 Å. Positions are those of the precursor and the atoms that hold it, with the vacuum along +z.", "rates": "Rates are by transition-state theory, from each named method's energies on r²SCAN+rVV10's structures, with a value for each temperature. The spread is the range of the methods' logarithms. rev-vdW-DF2 and optB88-vdW are close kin, so their agreement shows little. Gases are ideal, with their translation, rigid rotation, symmetry number and spin. Estimated vibrations come from a rule of ours, which turns a gas's rigid motions into soft vibrations and is fitted to calculated ones, so their prefactors are only typical ones. On 919 calculated states, most of them outside that fit, it misses the free energy's thermal part by 12% on average (about 13-fold in a rate at 280 °C), and by far more with bulky ligands, so it's shifted to match a like calculated state where there is one. For a bulky precursor that is bonded or reacting on an insulator's layer, that shift instead comes from fits of ours to how tightly its structure is held, made on about 4,000 calculated states. With each face left out in turn, they miss those states' thermal part by 5% on average (about threefold in a rate at 250 °C). They're less sure in the most crowded states, and at a top that is no saddle. Every site is taken to cover 0.2 nm², to match the calculated one, to ignore its neighbours and to trap each molecule that strikes it while it's empty. Desorption follows from that by detailed balance. “At once” marks a constant over kT/h, about 10¹³ s⁻¹, where this theory fails and no spread is given. A reaction's rate is how fast an unreacted site is converted for good, if that were its only reaction. A product can fall back until its by-product leaves, or until a further step uses it up, which is assumed to take a second. Only the time that a site spends unreacted is counted, so a rate can exceed that step's. The rate includes the wait for a molecule, so it can't exceed the collisions, and methods that all reach that limit may still differ on the barrier. Tunnelling, other conformers and a weakly bound molecule's free gliding are left out, so the spread isn't the whole error. These are single steps on an ideal face, and not rates of growth."}, "known_errors": ["This method's transition states missed our check against measurements: r²SCAN+rVV10 put 18 of 19, mostly of small molecules on silicon and metals, lower against the gas than experiments do, and was off by 0.38 eV on average (76% of their mean size, or 3.7 decades in a rate at 250 °C), and rev-vdW-DF2 by 0.30 eV (59%). A second check judged r²SCAN+rVV10's mean errors by pass marks that we fixed beforehand. Its measurements are mostly of small molecules, and its desorptions mostly of weakly bound ones, near 200 K. The 55 free-energy barriers to desorption from metals were 22% off, mostly too high, which passes, but is no better than guessing one value for all (rev-vdW-DF2 was 30% off, mostly too low, and misses). Without Au and Ag r²SCAN+rVV10's error is 32%, which would miss. The 31 on bare oxides and graphite were 18% off, which passes (rev-vdW-DF2 was 29% off, and misses). The 20 prefactors of desorption were 1.5 decades off, mostly too high, which only just passes, but is no better than guessing one value for all. The 16 free-energy barriers to a first reaction on metals were 26% off, mostly too low, which misses (rev-vdW-DF2 was 26% off, mostly too low, and misses). The 14 free-energy barriers to a layer's decomposition on metals were 51% off, mostly too high, which misses, and is no better than guessing one value for all (rev-vdW-DF2 was 50% off, and misses). The worst was four times too high, in a perfect layer that left its fragments no free site, and 3 more layers gave no value. The 10 chances that a precursor reacts at a collision were 4.2 decades off, too high in 8, which misses, and is no better than guessing one value for all (rev-vdW-DF2 was 4.0 decades off, too high in 8, and misses). About half of those references are our estimates from the dose that saturates a face, whereas the calculation is for its best site. The 12 chances that H₂ or CH₄ reacts at a collision with a metal were 1.6 decades off, too high in 12, which passes (rev-vdW-DF2 was 1.0 decades off, too high in 10, and passes). The 43 full layers' densities were 27% off, which misses. On metals the outcome was right for 42 of 43 molecules that react on heating, and 18 of 27 that leave whole, which misses. Another 5 of its slowest cases hadn't ended. No rate was checked for a precursor of Mo, Ru or Hf, on a native oxide, or for any precursor on a layer.", "The layer is one packing in a small periodic cell, on an ideal slab, and a missing molecule repeats in every cell. A real layer has a range of gaps, and boundaries and dirt, and can spread aside to make room. A co-reactant can also change it, as by hydrolysing a silane's remaining ligands. So these numbers don't say whether a real film grows. No barrier in a layer has been checked against a measurement.", "Forty cases on layers were searched again, from another seed and with twice the effort. In r²SCAN+rVV10, 76 bound states moved by 0.06 eV on average (5% of the binding), and three were lower by 0.2 to 0.9 eV. 126 reactions' tops moved by 0.15 eV (13% of their mean distance from the gas's level): 12 were lower by 0.2 to 1.3 eV, and 14 higher by 0.2 to 1.0. So the fastest rate at 250 °C moved over a hundredfold on 17 of 75 faces. Both searches share their potentials and their rules for sites, and can miss the same path.", "Outside the rates, energies are electronic ones, extrapolated to no smearing, with no zero-point, thermal or entropy terms and no spin–orbit coupling. They hold for this slab and coverage, and the slab's size wasn't varied for this case.", "These are calculated steps on ideal slabs, and no forecast of whether or where a film grows, even where the methods agree. A rule that we built on such steps called 22 of 50 published cases of selective deposition rightly (44%), where always saying “no selectivity” gets 25.", "The Al₂O₃ slab isn't in its lowest form. The values here count from the slab as it was prepared, unless they say otherwise."], "doubts": ["This is one patch of 1.1 nm² of one glass, whose sites differ from each other and from other patches'."], "on_the_full_layer": {"the_layer_alone": {"room_above_the_roomiest_site_Å": 2.6, "gap_eV": {"r²SCAN+rVV10": 2.84, "HSE06-D3(BJ)": 3.72}, "band_edges_from_the_vacuum_eV": {"r²SCAN+rVV10": {"highest_filled": -4.69, "lowest_empty": -1.85}, "HSE06-D3(BJ)": {"highest_filled": -5.14, "lowest_empty": -1.42}}, "dipole_e_Å": 0.87}, "binding": {"value": {"quantity": "adsorption energy of the whole precursor, which is negative where it binds", "eV": {"r²SCAN+rVV10": -0.64, "HSE06-D3(BJ)": -0.65, "optB88-vdW": -0.78, "rev-vdW-DF2": -0.54, "r²SCAN+rVV10 in VASP": -0.64}, "agreement": "The slab's 4 methods with dispersion agree on the sign, and span 0.24 eV, or 38% of r²SCAN+rVV10's value."}, "held_by": "no bond or hydrogen bond, going by distances", "shortest_distances_Å": {"its C to an inhibitor's H": 2.68}, "height_of_its_Mo_above_the_undisturbed_layer's_highest_heavy_atom_Å": 2.4, "bader_charge_of_the_bound_molecule_e": -0.01}, "reactions": [{"sort": "loss of its CO to the gas", "equation": "Mo(MeCp)(CO)₂(NO) → Mo(MeCp)(CO)(NO)* + CO", "outcome": "DFT converged a saddle.", "doubts": ["Some of these results are doubtful; see the notes after them."], "values": [{"quantity": "energy of the saddle, from the layer and the gas apart", "eV": {"r²SCAN+rVV10": 1.9, "HSE06-D3(BJ)": 2.02, "optB88-vdW": 1.54, "rev-vdW-DF2": 2.0, "r²SCAN+rVV10 in VASP": 1.89}, "agreement": "The slab's 4 methods with dispersion agree on the sign, and span 0.48 eV, or 25% of r²SCAN+rVV10's value."}, {"quantity": "barrier, from the bound precursor to the saddle", "eV": {"r²SCAN+rVV10": 2.54, "HSE06-D3(BJ)": 2.67, "optB88-vdW": 2.32, "rev-vdW-DF2": 2.54, "r²SCAN+rVV10 in VASP": 2.54}, "agreement": "The slab's 4 methods with dispersion span 0.35 eV, or 14% of r²SCAN+rVV10's value."}, {"quantity": "that top less the same reaction's on the clean face, each from its own reactants apart, in its own cell and at its own best site, which needn't be the same one", "eV": {"r²SCAN+rVV10": 1.8, "HSE06-D3(BJ)": 1.89, "optB88-vdW": 1.51, "rev-vdW-DF2": 1.65}, "agreement": "The slab's 4 methods with dispersion agree on the sign, and span 0.38 eV, or 21% of r²SCAN+rVV10's value."}, {"quantity": "reaction energy with all the products on the surface, from the layer and the gas apart", "eV": {"r²SCAN+rVV10": 1.36, "HSE06-D3(BJ)": 1.29, "optB88-vdW": 0.98, "rev-vdW-DF2": 1.43, "r²SCAN+rVV10 in VASP": 1.35}, "agreement": "The slab's 4 methods with dispersion agree on the sign, and span 0.45 eV, or 33% of r²SCAN+rVV10's value."}, {"quantity": "reaction energy with its last product in the gas, from the layer and the gas apart", "eV": {"r²SCAN+rVV10": 1.53, "HSE06-D3(BJ)": 1.45, "optB88-vdW": 1.18, "rev-vdW-DF2": 1.57, "r²SCAN+rVV10 in VASP": 1.53}, "agreement": "The slab's 4 methods with dispersion agree on the sign, and span 0.39 eV, or 25% of r²SCAN+rVV10's value."}], "states": [{"state": "the reaction's top", "energy_eV": 1.9, "lengths_Å": {"Mo160–O99": 2.24, "Mo160–C174": 2.5}, "height_of_its_Mo_above_the_undisturbed_layer's_highest_heavy_atom_Å": 0.2, "other_changes_among_the_surface's_own_bonds": "Al74–O76 and Al83–O99 parted", "bonded_neighbours_Å": {"O99": "H100 0.96, Al74 1.78, Mo160 2.24", "Mo160": "N178 1.80, C176 1.93, C164 2.43, C165 2.45, C162 2.47, C161 2.47, C166 2.49, C174 2.50, O99 2.24", "C174": "O175 1.14, Mo160 2.50"}, "bader_charges_e": {"O99": -1.38, "Mo160": 1.64, "C174": 1.02}, "gap_eV": {"r²SCAN+rVV10": 1.12, "HSE06-D3(BJ)": 1.93}, "dipole_e_Å": -0.12}, {"state": "the products on the surface", "energy_eV": 1.36, "lengths_Å": {"Mo160–O99": 2.22, "Mo160–C174": 4.0}, "height_of_its_Mo_above_the_undisturbed_layer's_highest_heavy_atom_Å": 0.0, "other_changes_among_the_surface's_own_bonds": "Al74–O76 and Al83–O99 parted", "bonded_neighbours_Å": {"O99": "H100 0.96, Al74 1.76, Mo160 2.22", "Mo160": "N178 1.79, C176 1.93, C164 2.29, C162 2.31, C161 2.39, C165 2.40, C166 2.44, O99 2.22", "C174": "O175 1.13"}, "bader_charges_e": {"O99": -1.41, "Mo160": 1.56, "C174": 1.21}, "gap_eV": {"r²SCAN+rVV10": 1.37, "HSE06-D3(BJ)": 2.25}, "dipole_e_Å": -0.02}, {"state": "the surface without what leaves", "energy_eV": 1.53, "lengths_Å": {"Mo160–O99": 2.23}, "height_of_its_Mo_above_the_undisturbed_layer's_highest_heavy_atom_Å": 0.0, "other_changes_among_the_surface's_own_bonds": "Al74–O76 and Al83–O99 parted", "bonded_neighbours_Å": {"O99": "H100 0.96, Al74 1.76, Mo160 2.23", "Mo160": "N178 1.79, C176 1.93, C164 2.29, C162 2.31, C161 2.39, C165 2.40, C166 2.45, O99 2.23"}, "bader_charges_e": {"O99": -1.41, "Mo160": 1.56}, "gap_eV": {"r²SCAN+rVV10": 1.33, "HSE06-D3(BJ)": 2.2}, "dipole_e_Å": 0.0}], "notes_on_the_results": {"doubts": ["Its saddle wasn't followed down to the reactants and the products.", "The search drew one of the face's own O atoms 2.1 Å up, and the energies include that. No barrier to that was calculated."]}}, {"sort": "exchange of its MeCp with the face's O–H", "equation": "O–H* + Mo(MeCp)(CO)₂(NO) → O–Mo(CO)₂(NO)* + MeCpH"}, {"sort": "an attack at a lone pair of the inhibitor's O", "equation": "[C₅H₇O₂]* + Mo(MeCp)(CO)₂(NO) → [C₅H₇O₂]Mo(MeCp)(CO)(NO)* + CO", "outcome": "DFT converged a saddle. On the way in between the inhibitors, the potential found no hump that lay above both its own top of the reaction and a level 1.1 eV under the gas.", "doubts": ["Some of these results are doubtful; see the notes after them."], "values": [{"quantity": "energy of the saddle, from the layer and the gas apart", "eV": {"r²SCAN+rVV10": 1.07, "HSE06-D3(BJ)": 1.22, "optB88-vdW": 0.75, "rev-vdW-DF2": 1.12, "r²SCAN+rVV10 in VASP": 1.07}, "agreement": "The slab's 4 methods with dispersion agree on the sign, and span 0.47 eV, or 44% of r²SCAN+rVV10's value."}, {"quantity": "barrier, from the bound precursor to the saddle", "eV": {"r²SCAN+rVV10": 1.71, "HSE06-D3(BJ)": 1.88, "optB88-vdW": 1.53, "rev-vdW-DF2": 1.66, "r²SCAN+rVV10 in VASP": 1.71}, "agreement": "The slab's 4 methods with dispersion span 0.35 eV, or 20% of r²SCAN+rVV10's value."}, {"quantity": "reaction energy with all the products on the surface, from the layer and the gas apart", "eV": {"r²SCAN+rVV10": 0.82, "HSE06-D3(BJ)": 0.81, "optB88-vdW": 0.54, "rev-vdW-DF2": 0.92, "r²SCAN+rVV10 in VASP": 0.81}, "agreement": "The slab's 4 methods with dispersion agree on the sign, and span 0.38 eV, or 46% of r²SCAN+rVV10's value."}, {"quantity": "reaction energy with its last product in the gas, from the layer and the gas apart", "eV": {"r²SCAN+rVV10": 0.94, "HSE06-D3(BJ)": 0.9, "optB88-vdW": 0.7, "rev-vdW-DF2": 0.97, "r²SCAN+rVV10 in VASP": 0.94}, "agreement": "The slab's 4 methods with dispersion agree on the sign, and span 0.27 eV, or 29% of r²SCAN+rVV10's value."}], "states": [{"state": "the reaction's top", "energy_eV": 1.07, "lengths_Å": {"Mo160–O120": 2.4, "Mo160–C174": 2.45}, "height_of_its_Mo_above_the_undisturbed_layer's_highest_heavy_atom_Å": 0.9, "bonded_neighbours_Å": {"O120": "C119 1.26, Mo160 2.40", "Mo160": "N178 1.79, C176 1.96, C161 2.30, C166 2.35, C162 2.38, C165 2.39, C164 2.40, C174 2.45, O120 2.40", "C174": "O175 1.15, Mo160 2.45"}, "bader_charges_e": {"O120": -1.22, "Mo160": 1.59, "C174": 0.99}, "gap_eV": {"r²SCAN+rVV10": 1.72, "HSE06-D3(BJ)": 2.51}, "dipole_e_Å": 0.71}, {"state": "the products on the surface", "energy_eV": 0.82, "lengths_Å": {"Mo160–O120": 2.2, "Mo160–C174": 3.69}, "height_of_its_Mo_above_the_undisturbed_layer's_highest_heavy_atom_Å": 1.2, "bonded_neighbours_Å": {"O120": "C119 1.27, Mo160 2.20", "Mo160": "N178 1.79, C176 1.94, C166 2.29, C161 2.30, C165 2.39, C162 2.42, C164 2.44, O120 2.20", "C174": "O175 1.13"}, "bader_charges_e": {"O120": -1.23, "Mo160": 1.57, "C174": 1.19}, "gap_eV": {"r²SCAN+rVV10": 1.65, "HSE06-D3(BJ)": 2.48}, "dipole_e_Å": 0.48}, {"state": "the surface without what leaves", "energy_eV": 0.94, "lengths_Å": {"Mo160–O120": 2.18}, "height_of_its_Mo_above_the_undisturbed_layer's_highest_heavy_atom_Å": 0.9, "bonded_neighbours_Å": {"O120": "C119 1.27, Mo160 2.18", "Mo160": "N178 1.78, C176 1.94, C166 2.30, C161 2.31, C165 2.39, C162 2.42, C164 2.44, O120 2.18"}, "bader_charges_e": {"O120": -1.23, "Mo160": 1.57}, "gap_eV": {"r²SCAN+rVV10": 1.61, "HSE06-D3(BJ)": 2.46}, "dipole_e_Å": 0.47}], "positions_Å": {"the reaction's top": "C119 3.19 8.73 20.09; O120 3.59 9.90 19.82; Mo160 3.87 11.81 21.24; C161 4.71 12.52 23.26; C162 4.38 11.15 23.46; C163 3.41 10.64 24.48; C164 5.22 10.39 22.62; C165 6.10 11.28 21.91; C166 5.80 12.59 22.33; H167 4.26 13.36 23.77; H168 2.55 11.31 24.57; H169 3.90 10.58 25.45; H170 3.05 9.64 24.23; H171 5.21 9.32 22.51; H172 6.86 11.00 21.21; H173 6.25 13.50 21.96; C174 5.13 12.04 19.16; O175 6.00 12.76 18.92; C176 1.93 11.59 21.53; O177 0.82 11.51 21.85; N178 3.58 13.52 20.78; O179 3.60 14.72 20.74"}, "notes_on_the_results": {"doubts": ["Its saddle wasn't followed down to the reactants and the products."]}}], "rates": {"celsius": [150, 250, 350], "gas_pressure_Pa": 10, "log10_collisions_with_a_site_per_second": [4.2, 4.2, 4.1], "the_whole_molecule": {"vibrations": "estimated", "entropy_of_adsorption_J_per_mol_K_at_250_C_and_1_bar": -191, "desorption": {"log10_prefactor_per_second_at_250_C": 17.9, "arrhenius_activation_energy_eV_at_250_C": {"r²SCAN+rVV10": 0.52, "optB88-vdW": 0.66, "HSE06-D3(BJ)": 0.54}, "log10_rate_constant_per_second": {"r²SCAN+rVV10": [11.6, 12.8, "at once"], "rev-vdW-DF2": [12.8, "at once", "at once"], "optB88-vdW": [10.0, 11.5, 12.5], "HSE06-D3(BJ)": [11.4, 12.7, "at once"], "spread": [2.8, null, null]}}, "log10_share_of_sites_taken_if_it_did_not_react": {"r²SCAN+rVV10": [-7.4, -8.7, -9.5], "rev-vdW-DF2": [-8.6, -9.6, -10.3], "optB88-vdW": [-5.8, -7.3, -8.4], "HSE06-D3(BJ)": [-7.2, -8.5, -9.4], "spread": [2.8, 2.3, 1.9]}}, "reactions": [{"equation": "Mo(MeCp)(CO)₂(NO) → Mo(MeCp)(CO)(NO)* + CO", "vibrations": "estimated", "over_its_transition_state_from_the_bound_molecule": {"log10_prefactor_per_second_at_250_C": 11.9, "log10_rate_constant_per_second": {"r²SCAN+rVV10": [-18.0, -12.3, -8.4], "rev-vdW-DF2": [-18.0, -12.3, -8.4], "optB88-vdW": [-15.4, -10.2, -6.6], "HSE06-D3(BJ)": [-19.6, -13.6, -9.5], "spread": [4.2, 3.4, 2.9]}}, "log10_rate_per_site_per_second_if_it_were_the_only_reaction": {"r²SCAN+rVV10": [-25.4, -21.0, -17.9], "rev-vdW-DF2": [-26.6, -21.9, -18.7], "optB88-vdW": [-21.1, -17.5, -15.0], "HSE06-D3(BJ)": [-26.8, -22.1, -18.9], "spread": [5.7, 4.6, 3.9]}}, {"equation": "O–H* + Mo(MeCp)(CO)₂(NO) → O–Mo(CO)₂(NO)* + MeCpH"}, {"equation": "[C₅H₇O₂]* + Mo(MeCp)(CO)₂(NO) → [C₅H₇O₂]Mo(MeCp)(CO)(NO)* + CO, where the inhibitor's group is in square brackets", "vibrations": "estimated", "over_its_transition_state_from_the_bound_molecule": {"log10_prefactor_per_second_at_250_C": 11.9, "arrhenius_activation_energy_eV_at_250_C": {"r²SCAN+rVV10": 1.68, "rev-vdW-DF2": 1.63, "optB88-vdW": 1.5, "HSE06-D3(BJ)": 1.85}, "log10_rate_constant_per_second": {"r²SCAN+rVV10": [-8.1, -4.3, -1.6], "rev-vdW-DF2": [-7.5, -3.8, -1.2], "optB88-vdW": [-5.9, -2.5, -0.2], "HSE06-D3(BJ)": [-10.0, -5.8, -3.0], "spread": [4.1, 3.3, 2.8]}}, "log10_reverse_rate_constant_per_second": {"r²SCAN+rVV10": [9.6, 10.1, 10.5], "rev-vdW-DF2": [10.2, 10.6, 10.9], "optB88-vdW": [10.1, 10.5, 10.8], "HSE06-D3(BJ)": [7.7, 8.6, 9.2], "spread": [2.5, 2.0, 1.7]}, "desorption_of_its_by_product": "at once", "log10_chance_that_a_colliding_molecule_reacts_before_it_leaves": {"r²SCAN+rVV10": [-19.7, -17.1, -15.3], "rev-vdW-DF2": [-20.2, -17.5, -15.7], "optB88-vdW": [-15.9, -14.0, -12.7], "HSE06-D3(BJ)": [-21.5, -18.5, -16.5], "spread": [5.6, 4.5, 3.8]}, "log10_rate_per_site_per_second_if_it_were_the_only_reaction": {"r²SCAN+rVV10": [-15.5, -12.9, -11.2], "rev-vdW-DF2": [-16.0, -13.4, -11.5], "optB88-vdW": [-11.7, -9.9, -8.6], "HSE06-D3(BJ)": [-17.3, -14.4, -12.4], "spread": [5.6, 4.5, 3.8]}}]}}, "on_the_layer_with_one_molecule_missing": {"doubts": ["Some of these results are doubtful; see the notes after them."], "the_layer_alone": {"room_above_the_roomiest_site_Å": 3.0, "gap_eV": {"r²SCAN+rVV10": 3.04, "HSE06-D3(BJ)": 4.13}, "band_edges_from_the_vacuum_eV": {"r²SCAN+rVV10": {"highest_filled": -4.82, "lowest_empty": -1.78}, "HSE06-D3(BJ)": {"highest_filled": -5.51, "lowest_empty": -1.37}}, "dipole_e_Å": 0.96}, "binding": {"value": {"quantity": "adsorption energy of the whole precursor, which is negative where it binds", "eV": {"r²SCAN+rVV10": -0.67, "HSE06-D3(BJ)": -0.67, "optB88-vdW": -0.86, "rev-vdW-DF2": -0.58, "ωB97M-V": -0.74, "r²SCAN+rVV10 in VASP": -0.68}, "agreement": "The slab's 5 methods with dispersion agree on the sign, and span 0.28 eV, or 42% of r²SCAN+rVV10's value."}, "held_by": "no bond or hydrogen bond, going by distances", "shortest_distances_Å": {"its H to an inhibitor's H": 2.18}, "height_of_its_Mo_above_the_undisturbed_layer's_highest_heavy_atom_Å": 1.8, "bader_charge_of_the_bound_molecule_e": -0.01}, "reactions": [{"sort": "loss of its CO to the gas", "equation": "Mo(MeCp)(CO)₂(NO) → Mo(MeCp)(CO)(NO)* + CO", "outcome": "DFT converged a saddle, which in the learned potential leads from the whole precursor to the products. On the way in between the inhibitors, the potential found no hump that lay above both its own top of the reaction and a level 1.1 eV under the gas.", "values": [{"quantity": "energy of the saddle, from the layer and the gas apart", "eV": {"r²SCAN+rVV10": 1.41, "HSE06-D3(BJ)": 1.6, "optB88-vdW": 1.2, "rev-vdW-DF2": 1.69, "ωB97M-V": 1.07, "r²SCAN+rVV10 in VASP": 1.4}, "agreement": "The slab's 5 methods with dispersion agree on the sign, and span 0.62 eV, or 44% of r²SCAN+rVV10's value."}, {"quantity": "barrier, from the bound precursor to the saddle", "eV": {"r²SCAN+rVV10": 2.08, "HSE06-D3(BJ)": 2.27, "optB88-vdW": 2.06, "rev-vdW-DF2": 2.27, "ωB97M-V": 1.81, "r²SCAN+rVV10 in VASP": 2.08}, "agreement": "The slab's 5 methods with dispersion span 0.46 eV, or 22% of r²SCAN+rVV10's value."}, {"quantity": "that top less the same reaction's on the clean face, each from its own reactants apart, in its own cell and at its own best site, which needn't be the same one", "eV": {"r²SCAN+rVV10": 1.31, "HSE06-D3(BJ)": 1.47, "optB88-vdW": 1.16, "rev-vdW-DF2": 1.35, "ωB97M-V": 1.26}, "agreement": "The slab's 5 methods with dispersion agree on the sign, and span 0.31 eV, or 24% of r²SCAN+rVV10's value."}, {"quantity": "reaction energy with all the products on the surface, from the layer and the gas apart", "eV": {"r²SCAN+rVV10": 1.22, "HSE06-D3(BJ)": 1.21, "optB88-vdW": 1.05, "rev-vdW-DF2": 1.49, "ωB97M-V": 0.62, "r²SCAN+rVV10 in VASP": 1.2}, "agreement": "The slab's 5 methods with dispersion agree on the sign, and span 0.87 eV, or 71% of r²SCAN+rVV10's value."}, {"quantity": "reaction energy with its last product in the gas, from the layer and the gas apart", "eV": {"r²SCAN+rVV10": 1.37, "HSE06-D3(BJ)": 1.35, "optB88-vdW": 1.22, "rev-vdW-DF2": 1.62, "ωB97M-V": 0.77, "r²SCAN+rVV10 in VASP": 1.36}, "agreement": "The slab's 5 methods with dispersion agree on the sign, and span 0.85 eV, or 62% of r²SCAN+rVV10's value."}], "states": [{"state": "the reaction's top", "energy_eV": 1.41, "lengths_Å": {"Mo148–O103": 2.16, "Mo148–C162": 2.7}, "height_of_its_Mo_above_the_undisturbed_layer's_highest_heavy_atom_Å": -1.4, "other_changes_among_the_surface's_own_bonds": "Al83–O140 parted", "bonded_neighbours_Å": {"O103": "H104 0.96, Al72 1.91, Mo148 2.16", "Mo148": "N166 1.79, C164 1.92, C153 2.38, C154 2.39, C149 2.42, C152 2.45, C150 2.50, O103 2.16", "C162": "O163 1.14"}, "bader_charges_e": {"O103": -1.33, "Mo148": 1.65, "C162": 1.06}, "gap_eV": {"r²SCAN+rVV10": 1.74, "HSE06-D3(BJ)": 2.56}, "dipole_e_Å": 0.32}, {"state": "the products on the surface", "energy_eV": 1.22, "lengths_Å": {"Mo148–O103": 2.28, "Mo148–C162": 3.81}, "height_of_its_Mo_above_the_undisturbed_layer's_highest_heavy_atom_Å": -1.2, "other_changes_among_the_surface's_own_bonds": "Al83–O140 parted", "bonded_neighbours_Å": {"O103": "H104 0.97, Al72 1.90, Mo148 2.28", "Mo148": "N166 1.79, C164 1.92, C153 2.29, C152 2.32, C154 2.36, C149 2.40, C150 2.42, O103 2.28", "C162": "O163 1.13"}, "bader_charges_e": {"O103": -1.37, "Mo148": 1.57, "C162": 1.2}, "gap_eV": {"r²SCAN+rVV10": 1.41, "HSE06-D3(BJ)": 2.26}, "dipole_e_Å": 0.14}, {"state": "the surface without what leaves", "energy_eV": 1.37, "lengths_Å": {"Mo148–O103": 2.29}, "height_of_its_Mo_above_the_undisturbed_layer's_highest_heavy_atom_Å": -1.2, "other_changes_among_the_surface's_own_bonds": "Al83–O140 parted", "bonded_neighbours_Å": {"O103": "H104 0.97, Al72 1.90, Mo148 2.29", "Mo148": "N166 1.79, C164 1.92, C153 2.29, C152 2.32, C154 2.36, C149 2.39, C150 2.42, O103 2.29"}, "bader_charges_e": {"O103": -1.37, "Mo148": 1.56}, "gap_eV": {"r²SCAN+rVV10": 1.35, "HSE06-D3(BJ)": 2.22}, "dipole_e_Å": 0.18}]}, {"sort": "exchange of its MeCp with the face's O–H", "equation": "O–H* + Mo(MeCp)(CO)₂(NO) → O–Mo(CO)₂(NO)* + MeCpH"}, {"sort": "an attack at a lone pair of the inhibitor's O", "equation": "[C₅H₇O₂]* + Mo(MeCp)(CO)₂(NO) → [C₅H₇O₂]Mo(MeCp)(CO)(NO)* + CO", "outcome": "DFT converged a saddle. On the way in between the inhibitors, the potential found no hump that lay above both its own top of the reaction and a level 1.1 eV under the gas.", "doubts": ["Some of these results are doubtful; see the notes after them."], "values": [{"quantity": "energy of the saddle, from the layer and the gas apart", "eV": {"r²SCAN+rVV10": 1.85, "HSE06-D3(BJ)": 1.95, "optB88-vdW": 1.63, "rev-vdW-DF2": 2.1, "ωB97M-V": 1.45, "r²SCAN+rVV10 in VASP": 1.83}, "agreement": "The slab's 5 methods with dispersion agree on the sign, and span 0.65 eV, or 35% of r²SCAN+rVV10's value."}, {"quantity": "barrier, from the bound precursor to the saddle", "eV": {"r²SCAN+rVV10": 2.52, "HSE06-D3(BJ)": 2.63, "optB88-vdW": 2.49, "rev-vdW-DF2": 2.68, "ωB97M-V": 2.19, "r²SCAN+rVV10 in VASP": 2.51}, "agreement": "The slab's 5 methods with dispersion span 0.49 eV, or 19% of r²SCAN+rVV10's value."}, {"quantity": "reaction energy with all the products on the surface, from the layer and the gas apart", "eV": {"r²SCAN+rVV10": 1.43, "HSE06-D3(BJ)": 1.5, "optB88-vdW": 1.2, "rev-vdW-DF2": 1.65, "ωB97M-V": 1.02, "r²SCAN+rVV10 in VASP": 1.41}, "agreement": "The slab's 5 methods with dispersion agree on the sign, and span 0.63 eV, or 44% of r²SCAN+rVV10's value."}, {"quantity": "reaction energy with its last product in the gas, from the layer and the gas apart", "eV": {"r²SCAN+rVV10": 1.43, "HSE06-D3(BJ)": 1.45, "optB88-vdW": 1.26, "rev-vdW-DF2": 1.59, "ωB97M-V": 1.04, "r²SCAN+rVV10 in VASP": 1.42}, "agreement": "The slab's 5 methods with dispersion agree on the sign, and span 0.55 eV, or 38% of r²SCAN+rVV10's value."}], "states": [{"state": "the reaction's top", "energy_eV": 1.85, "lengths_Å": {"Mo148–O140": 2.51, "Mo148–C162": 2.66}, "height_of_its_Mo_above_the_undisturbed_layer's_highest_heavy_atom_Å": -0.7, "other_changes_among_the_surface's_own_bonds": "Al83–O140 parted", "bonded_neighbours_Å": {"O140": "C138 1.26, Mo148 2.51", "Mo148": "N166 1.78, C164 1.94, C149 2.32, C150 2.34, C154 2.42, C152 2.43, C153 2.46, C162 2.66, O140 2.51", "C162": "O163 1.13, Mo148 2.66"}, "bader_charges_e": {"O140": -1.23, "Mo148": 1.55, "C162": 1.14}, "gap_eV": {"r²SCAN+rVV10": 1.96, "HSE06-D3(BJ)": 2.76}, "dipole_e_Å": 0.5}, {"state": "the products on the surface", "energy_eV": 1.43, "lengths_Å": {"Mo148–O140": 2.21, "Mo148–C162": 4.7}, "height_of_its_Mo_above_the_undisturbed_layer's_highest_heavy_atom_Å": -0.4, "other_changes_among_the_surface's_own_bonds": "Al83–O140 parted", "bonded_neighbours_Å": {"O140": "C138 1.29, Mo148 2.21", "Mo148": "N166 1.79, C164 1.96, C149 2.33, C150 2.33, C152 2.39, C154 2.39, C153 2.41, C138 2.42, O140 2.21", "C162": "O163 1.13"}, "bader_charges_e": {"O140": -1.18, "Mo148": 1.57, "C162": 1.2}, "gap_eV": {"r²SCAN+rVV10": 2.18, "HSE06-D3(BJ)": 2.94}, "dipole_e_Å": 0.48}, {"state": "the surface without what leaves", "energy_eV": 1.43, "lengths_Å": {"Mo148–O140": 2.22}, "height_of_its_Mo_above_the_undisturbed_layer's_highest_heavy_atom_Å": -0.5, "other_changes_among_the_surface's_own_bonds": "Al83–O140 parted", "bonded_neighbours_Å": {"O140": "C138 1.30, Mo148 2.22", "Mo148": "N166 1.79, C164 1.95, C149 2.31, C150 2.32, C152 2.39, C154 2.39, C153 2.43, C138 2.47, O140 2.22"}, "bader_charges_e": {"O140": -1.21, "Mo148": 1.56}, "gap_eV": {"r²SCAN+rVV10": 2.23, "HSE06-D3(BJ)": 2.99}, "dipole_e_Å": 0.56}], "notes_on_the_results": {"doubts": ["Its saddle wasn't followed down to the reactants and the products."]}}], "rates": {"celsius": [150, 250, 350], "gas_pressure_Pa": 10, "log10_collisions_with_a_site_per_second": [4.2, 4.2, 4.1], "the_whole_molecule": {"vibrations": "estimated", "entropy_of_adsorption_J_per_mol_K_at_250_C_and_1_bar": -191, "desorption": {"log10_prefactor_per_second_at_250_C": 17.9, "arrhenius_activation_energy_eV_at_250_C": {"r²SCAN+rVV10": 0.56, "optB88-vdW": 0.75, "HSE06-D3(BJ)": 0.56, "ωB97M-V": 0.62}, "log10_rate_constant_per_second": {"r²SCAN+rVV10": [11.2, 12.5, "at once"], "rev-vdW-DF2": [12.3, "at once", "at once"], "optB88-vdW": [8.9, 10.7, 11.8], "HSE06-D3(BJ)": [11.2, 12.5, "at once"], "ωB97M-V": [10.4, 11.9, 12.8], "spread": [3.4, null, null]}}, "log10_share_of_sites_taken_if_it_did_not_react": {"r²SCAN+rVV10": [-7.0, -8.4, -9.3], "rev-vdW-DF2": [-8.1, -9.2, -10.0], "optB88-vdW": [-4.7, -6.5, -7.7], "HSE06-D3(BJ)": [-7.0, -8.3, -9.2], "ωB97M-V": [-6.2, -7.7, -8.7], "spread": [3.4, 2.7, 2.3]}}, "reactions": [{"equation": "Mo(MeCp)(CO)₂(NO) → Mo(MeCp)(CO)(NO)* + CO", "vibrations": "estimated", "over_its_transition_state_from_the_bound_molecule": {"log10_prefactor_per_second_at_250_C": 11.1, "log10_rate_constant_per_second": {"r²SCAN+rVV10": [-13.3, -8.7, -5.5], "rev-vdW-DF2": [-15.6, -10.5, -7.0], "optB88-vdW": [-13.1, -8.5, -5.3], "HSE06-D3(BJ)": [-15.6, -10.5, -7.0], "ωB97M-V": [-10.1, -6.0, -3.3], "spread": [5.5, 4.5, 3.7]}}, "log10_rate_per_site_per_second_if_it_were_the_only_reaction": {"r²SCAN+rVV10": [-20.4, -17.0, -14.7], "rev-vdW-DF2": [-23.7, -19.7, -17.0], "optB88-vdW": [-17.8, -15.0, -13.0], "HSE06-D3(BJ)": [-22.6, -18.8, -16.3], "ωB97M-V": [-16.3, -13.8, -12.0], "spread": [7.4, 5.9, 5.0]}}, {"equation": "O–H* + Mo(MeCp)(CO)₂(NO) → O–Mo(CO)₂(NO)* + MeCpH"}, {"equation": "[C₅H₇O₂]* + Mo(MeCp)(CO)₂(NO) → [C₅H₇O₂]Mo(MeCp)(CO)(NO)* + CO, where the inhibitor's group is in square brackets", "vibrations": "estimated", "over_its_transition_state_from_the_bound_molecule": {"log10_prefactor_per_second_at_250_C": 11.6, "log10_rate_constant_per_second": {"r²SCAN+rVV10": [-18.1, -12.4, -8.6], "rev-vdW-DF2": [-20.0, -14.0, -9.9], "optB88-vdW": [-17.8, -12.2, -8.4], "HSE06-D3(BJ)": [-19.4, -13.5, -9.5], "ωB97M-V": [-14.1, -9.2, -5.9], "spread": [5.9, 4.8, 4.0]}}, "log10_rate_per_site_per_second_if_it_were_the_only_reaction": {"r²SCAN+rVV10": [-25.1, -20.8, -17.8], "rev-vdW-DF2": [-28.1, -23.2, -19.8], "optB88-vdW": [-22.5, -18.7, -16.1], "HSE06-D3(BJ)": [-26.4, -21.8, -18.7], "ωB97M-V": [-20.4, -17.0, -14.6], "spread": [7.7, 6.2, 5.2]}}]}, "notes_on_the_results": {"doubts": ["D3's coefficients for Mo switch near these structures, by a step of about 0.12 eV for each such atom, so HSE06-D3(BJ)'s values are less sure."]}}, "run_times": ["annealing of the layer with the learned potential PET-MAD and D3(BJ), 2 runs (147 to 159 atoms): 314 to 582 s each on 16 vCPUs (AMD EPYC, Intel Xeon).", "search for the precursor's poses on the layer with the learned potential PET-MAD and D3(BJ), 2 runs (167 to 179 atoms): 980 to 1,040 s each on 16 vCPUs (AMD EPYC, Intel Xeon).", "search for the precursor's reaction in the layer with the learned potential PET-MAD and D3(BJ), 8 runs (167 to 179 atoms): 3,126 to 6,063 s each on 16 vCPUs (AMD EPYC, Intel Xeon).", "r²SCAN+rVV10 relaxation of a molecule in our DFT code, with the learned potential PET-MAD choosing the steps (20 atoms): 102 s on 16 vCPUs (Intel Xeon).", "r²SCAN+rVV10 single point of a molecule in our DFT code, with a search for lower electronic states (20 atoms): 65 s on 16 vCPUs (AMD EPYC).", "r²SCAN+rVV10 relaxation in our DFT code, with the learned potential PET-MAD choosing the steps, 25 runs (147 to 179 atoms): 28 to 266 s each on 16 vCPUs (AMD EPYC, Intel Xeon).", "anneals by molecular dynamics, and relaxations with a learned potential, and not DFT, 8 runs (167 to 179 atoms): 88 to 195 s each on one shared H100.", "r²SCAN+rVV10 single point in our DFT code, with a search for lower electronic states, 22 runs (147 to 179 atoms): 73 to 410 s each on 16 vCPUs (AMD EPYC, Intel Xeon).", "r²SCAN+rVV10 search for a saddle in our DFT code, with the learned potential PET-MAD choosing the steps, 8 runs (167 to 179 atoms): 129 to 1,744 s each on 16 vCPUs (AMD EPYC, Intel Xeon).", "r²SCAN+rVV10 relaxation of a molecule in our DFT code, with the learned potential PET-MAD choosing the steps, 2 runs (2 to 14 atoms): 14 to 28 s each on 8 vCPUs (AMD EPYC).", "r²SCAN+rVV10 single point of a molecule in our DFT code, with a search for lower electronic states, 2 runs (2 to 14 atoms): 18 to 49 s each on 8 vCPUs (AMD EPYC).", "rev-vdW-DF2 single point in our DFT code, with a search for lower electronic states, 2 runs (147 to 159 atoms): 55 to 68 s each on 16 vCPUs (AMD EPYC).", "optB88-vdW single point in our DFT code, with a search for lower electronic states, 2 runs (147 to 159 atoms): 43 to 60 s each on 16 vCPUs (AMD EPYC).", "HSE06-D3(BJ) single point in our DFT code, with a search for lower electronic states (159 atoms): 14 s on one H200.", "rev-vdW-DF2 single point of a molecule in our DFT code, with a search for lower electronic states (20 atoms): 19 s on 16 vCPUs (AMD EPYC).", "optB88-vdW single point of a molecule in our DFT code, with a search for lower electronic states (20 atoms): 22 s on 16 vCPUs (AMD EPYC).", "HSE06-D3(BJ) single point of a molecule in our DFT code, with a search for lower electronic states (20 atoms): 12 s on one H100.", "rev-vdW-DF2 single point of a molecule in our DFT code, with a search for lower electronic states, 2 runs (2 to 14 atoms): 12 to 30 s each on 8 vCPUs (AMD EPYC).", "optB88-vdW single point of a molecule in our DFT code, with a search for lower electronic states, 2 runs (2 to 14 atoms): 10 to 28 s each on 8 vCPUs (AMD EPYC).", "HSE06-D3(BJ) single point of a molecule in our DFT code, with a search for lower electronic states, 2 runs (2 to 14 atoms): 11 to 113 s each on 8 vCPUs (AMD EPYC, Intel Xeon).", "rev-vdW-DF2 single points on 10 structures in our DFT code, with a search for lower electronic states, 2 runs (167 to 179 atoms): 558 to 1,416 s each on 16 vCPUs (AMD EPYC, Intel Xeon).", "optB88-vdW single points on 10 structures in our DFT code, with a search for lower electronic states, 2 runs (167 to 179 atoms): 516 to 750 s each on 16 vCPUs (AMD EPYC).", "HSE06-D3(BJ) single points on 10 structures in our DFT code, with a search for lower electronic states, 2 runs (167 to 179 atoms): 1,990 to 1,993 s each on 16 vCPUs (AMD EPYC).", "HSE06-D3(BJ) single point in our DFT code, with a search for lower electronic states (147 atoms): 17 s on one H100.", "ωB97M-V single point in our DFT code, with a search for lower electronic states (147 atoms): 27 s on one H100.", "ωB97M-V single point of a molecule in our DFT code, with a search for lower electronic states (20 atoms): 24 s on one H100.", "ωB97M-V single point of a molecule in our DFT code, with a search for lower electronic states, 2 runs (2 to 14 atoms): 28 to 274 s each on 8 vCPUs (AMD EPYC, Intel Xeon).", "ωB97M-V single points on 10 structures in our DFT code, with a search for lower electronic states (167 atoms): 19,947 s on 16 vCPUs (Intel Xeon)."]}